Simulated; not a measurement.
{"material": "amorphous Al₇₇La₂₃ oxide", "family": "amorphous high-κ oxides", "design": {"base": "Al", "second": "La", "second_percent": 23, "third": null, "third_percent": 0, "fourth": null, "fourth_percent": 0, "nitrogen": 0}, "nominal_atomic_percent": {"Al": 30.8, "La": 9.2, "O": 60.0}, "method": "One cell of this glass, which learned potentials quenched from the melt and DFT then relaxed. One cell's values scatter about the glass's. Springs kept the hot anions from pairing. So fast a quench leaves more disorder than a real glass has, and the composition may really crystallise or unmix. VASP then calculated the cells in r²SCAN+rVV10 at one k-point, without spin. A cell counts as relaxed if no force is over 0.15 eV/Å. A learned potential proposes how the ions follow a strain or a field, and directions in which it slides are pinned. That can leave one cell's modulus a fifth too high. The moduli are Voigt's averages, an upper bound. Neighbours are counted within 1.32 times the cation's usual distance to its three nearest anions, and their means are over the cations. The mean bond length averages each kind of bond's median. The formation energy is from the elements' crystals and molecules, whose runs had their own cutoff and k-meshes, with no correction. The electrons' responses are plain r²SCAN's. The spectrum is of independent electrons on a finer mesh, with the empty bands raised by HSE06's shift. Tauc's line is fitted where α is 30,000 to 200,000 per cm, and no gap is given where it ends well below the cells' lowest transitions. The index is at 633 nm, from ε∞ in a finite field, with that spectrum's dispersion.", "check_against_measurements": {"summary": "Against measurements on dense films and bulk glasses of oxides and oxynitrides, this method's mean error, and its root-mean-square error in a change, were: density 1% low and 5% (45 cases); Young's modulus 18% low and 21% (29 cases); index 1% high and 3% (34 cases); dielectric constant κ 3% low and 37% (76 cases); Tauc gap 13% low and 23% (31 cases, and 1 with no value). Over amorphous materials of all sorts, they were 1% high and 2% for 50 bond lengths, and 1% high and 13% for 53 coordination numbers. No formation energy or thermal conductivity was compared.", "properties": {"density": {"bar": "met", "least_change_taken_as_resolved": "12%"}, "Young's modulus": {"bar": "missed, with an error in a change of 21% (23% among films), against a bar of 11% and 64% for predicting no change", "least_change_taken_as_resolved": "26%"}, "refractive index": {"bar": "missed, with an error in a change of 4.1% among films, against a bar of 3.5% and 19% for predicting no change", "least_change_taken_as_resolved": "7%"}, "dielectric constant κ": {"bar": "missed, with an error in a change of 37% (45% among films), against a bar of 15% and 90% for predicting no change", "least_change_taken_as_resolved": "57%"}, "Tauc gap": {"bar": "missed, with an error in a change of 23%, against a bar of 9% and 39% for predicting no change", "least_change_taken_as_resolved": "26%"}, "mean bond length": {"bar": "missed, with an error in a change of 2.7% among films, against a bar of 2% and 22% for predicting no change", "least_change_taken_as_resolved": "4%"}, "mean coordination number": {"bar": "missed, with an error in a change of 13% (15% among films), against a bar of 10% and 69% for predicting no change", "least_change_taken_as_resolved": "17%"}}}, "atoms_in_the_cell": {"Al": 31, "La": 9, "O": 60}, "density_g_per_cm3": 4.018, "youngs_modulus_gpa": 126.084, "mean_coordination": 4.925, "mean_bond_length_angstrom": 2.023, "formation_energy_ev_per_atom": -3.368, "static_dielectric_constant": 11.74, "refractive_index": 1.767, "tauc_gap_ev": 6.141, "bulk_modulus_gpa": 118.362, "shear_modulus_gpa": 47.67, "electronic_dielectric_constant": 3.067, "hse06_gap_between_levels_at_gamma_ev": 5.214, "failures": [], "structure_from_the_learned_potential": {"cubic_cell_side_angstrom": 10.804, "positions_angstrom": {"Al": [[1.272, 5.048, 5.181], [2.026, 6.196, 10.44], [7.952, 1.81, 6.342], [5.423, 8.368, 4.632], [5.022, 10.533, 10.087], [2.105, 7.28, 7.499], [8.583, 6.44, 1.749], [7.726, 0.793, 1.358], [9.462, 7.802, 9.816], [7.375, 3.66, 0.666], [7.798, 9.818, 7.023], [2.591, 0.693, 1.091], [3.753, 3.251, 5.181], [4.287, 6.035, 6.322], [5.121, 9.791, 2.118], [6.671, 1.559, 9.097], [8.763, 10.301, 9.722], [6.549, 8.074, 0.108], [5.203, 5.34, 10.169], [5.463, 7.799, 8.189], [8.122, 6.897, 4.242], [8.698, 3.462, 8.507], [0.245, 9.5, 7.52], [10.311, 4.25, 0.23], [7.676, 6.523, 7.358], [1.833, 9.445, 10.19], [0.619, 4.554, 8.094], [10.13, 6.749, 6.76], [6.102, 4.204, 7.465], [10.617, 0.985, 1.308], [0.26, 1.848, 6.754]], "La": [[0.93, 7.373, 2.472], [2.18, 3.806, 2.26], [1.873, 0.368, 4.319], [3.316, 2.935, 9.269], [5.851, 1.536, 3.921], [5.176, 5.895, 2.715], [9.341, 3.276, 3.459], [3.698, 10.555, 7.247], [9.156, 9.839, 4.096]], "O": [[7.799, 0.183, 8.42], [5.963, 4.639, 0.746], [7.017, 7.152, 1.445], [10.713, 1.757, 5.036], [0.675, 9.361, 3.747], [2.949, 2.346, 0.515], [7.809, 5.477, 3.282], [7.19, 8.361, 4.529], [7.374, 2.459, 1.931], [4.576, 4.211, 6.416], [7.744, 2.875, 9.882], [3.839, 0.194, 2.329], [1.039, 0.253, 7.027], [1.517, 5.991, 8.696], [8.668, 6.573, 5.857], [0.619, 7.887, 6.681], [5.06, 6.669, 4.925], [5.147, 9.452, 8.686], [9.399, 2.262, 7.357], [9.315, 0.783, 2.593], [7.841, 4.748, 7.709], [5.921, 6.084, 7.305], [3.909, 1.54, 5.533], [5.82, 6.946, 9.75], [10.231, 9.354, 9.203], [3.244, 10.579, 10.384], [9.339, 7.527, 3.102], [0.34, 5.224, 3.7], [8.773, 4.753, 0.954], [5.325, 9.232, 0.488], [9.266, 6.877, 8.322], [6.781, 2.48, 7.489], [7.676, 2.704, 4.877], [10.553, 2.782, 1.116], [5.318, 4.055, 9.014], [3.867, 7.388, 7.523], [6.693, 10.621, 2.496], [1.887, 8.983, 8.429], [9.812, 7.091, 0.534], [7.422, 0.219, 5.768], [9.143, 0.533, 0.217], [7.975, 8.763, 10.151], [6.511, 0.659, 10.697], [0.959, 5.146, 0.545], [2.467, 6.052, 6.052], [10.153, 4.168, 9.263], [1.881, 7.857, 0.152], [2.852, 5.974, 2.514], [4.524, 3.503, 3.604], [4.606, 9.61, 5.514], [9.483, 9.566, 6.598], [4.814, 8.367, 3.003], [0.998, 10.634, 0.475], [0.049, 5.143, 6.542], [2.095, 3.562, 4.832], [4.898, 1.212, 8.887], [1.325, 2.992, 7.722], [1.371, 1.304, 2.381], [7.059, 8.256, 7.433], [3.495, 5.281, 10.426]]}}, "structure_relaxed_by_dft": {"cubic_cell_side_angstrom": 10.798, "positions_angstrom": {"Al": [[1.262, 5.037, 5.183], [2.032, 6.197, 10.436], [7.949, 1.813, 6.333], [5.415, 8.354, 4.629], [5.018, 10.521, 10.077], [2.112, 7.273, 7.494], [8.565, 6.428, 1.756], [7.726, 0.786, 1.351], [9.474, 7.798, 9.825], [7.37, 3.656, 0.665], [7.787, 9.811, 7.013], [2.59, 0.692, 1.086], [3.739, 3.248, 5.181], [4.286, 6.028, 6.321], [5.124, 9.78, 2.112], [6.665, 1.561, 9.088], [8.763, 10.299, 9.71], [6.558, 8.072, 0.101], [5.215, 5.347, 10.16], [5.467, 7.794, 8.173], [8.111, 6.889, 4.252], [8.696, 3.46, 8.504], [0.247, 9.494, 7.511], [10.305, 4.262, 0.237], [7.679, 6.518, 7.364], [1.827, 9.442, 10.181], [0.621, 4.547, 8.094], [10.128, 6.743, 6.767], [6.105, 4.205, 7.443], [10.607, 0.993, 1.301], [0.259, 1.842, 6.752]], "La": [[0.914, 7.363, 2.471], [2.166, 3.799, 2.265], [1.87, 0.376, 4.312], [3.326, 2.958, 9.267], [5.847, 1.557, 3.891], [5.147, 5.895, 2.702], [9.335, 3.293, 3.461], [3.699, 10.558, 7.242], [9.142, 9.839, 4.097]], "O": [[7.789, 0.183, 8.412], [5.957, 4.63, 0.748], [6.999, 7.136, 1.441], [10.687, 1.751, 5.031], [0.673, 9.357, 3.741], [2.948, 2.344, 0.516], [7.809, 5.467, 3.287], [7.18, 8.355, 4.534], [7.367, 2.45, 1.923], [4.565, 4.205, 6.412], [7.734, 2.878, 9.876], [3.838, 0.19, 2.324], [1.043, 0.25, 7.012], [1.525, 5.979, 8.694], [8.67, 6.577, 5.862], [0.624, 7.879, 6.68], [5.053, 6.653, 4.911], [5.145, 9.449, 8.671], [9.396, 2.259, 7.355], [9.303, 0.773, 2.582], [7.846, 4.742, 7.699], [5.927, 6.081, 7.276], [3.913, 1.535, 5.514], [5.843, 6.944, 9.73], [10.235, 9.351, 9.193], [3.242, 10.563, 10.389], [9.323, 7.524, 3.107], [0.322, 5.203, 3.7], [8.765, 4.744, 0.964], [5.326, 9.221, 0.481], [9.271, 6.872, 8.331], [6.773, 2.477, 7.479], [7.663, 2.718, 4.875], [10.553, 2.794, 1.129], [5.322, 4.072, 8.997], [3.868, 7.356, 7.537], [6.692, 10.607, 2.492], [1.897, 8.978, 8.423], [9.804, 7.077, 0.554], [7.419, 0.223, 5.757], [9.141, 0.551, 0.204], [7.991, 8.766, 10.165], [6.501, 0.661, 10.69], [0.968, 5.144, 0.546], [2.464, 6.045, 6.041], [10.154, 4.156, 9.265], [1.866, 7.857, 0.156], [2.836, 5.967, 2.526], [4.498, 3.503, 3.591], [4.58, 9.572, 5.527], [9.479, 9.565, 6.593], [4.805, 8.36, 2.999], [0.99, 10.641, 0.463], [0.045, 5.13, 6.542], [2.079, 3.546, 4.833], [4.886, 1.219, 8.886], [1.331, 2.984, 7.718], [1.371, 1.307, 2.374], [7.067, 8.249, 7.437], [3.513, 5.308, 10.446]]}}, "run_times": ["melt and quench on the learned potential PET-MAD-S 1.6, 6 runs (100 atoms): 6,902 to 7,239 s each on 4 vCPUs (AMD EPYC).", "r²SCAN+rVV10 relaxation in VASP, 6 runs (100 atoms): 236 to 939 s each on 16 vCPUs (AMD EPYC, Intel Xeon).", "r²SCAN response to a field in VASP, 4 runs (100 atoms): 1,166 to 2,790 s each on 16 vCPUs (AMD EPYC, Intel Xeon).", "r²SCAN+rVV10 force constants in VASP, 4 runs (100 atoms): 742 to 1,146 s each on 16 vCPUs (AMD EPYC, Intel Xeon).", "r²SCAN+rVV10 elastic constants in VASP, 5 runs (100 atoms): 1,005 to 1,650 s each on 16 vCPUs (AMD EPYC, Intel Xeon).", "HSE06 levels in VASP, 4 runs (100 atoms): 124 to 344 s each on 16 vCPUs (AMD EPYC, Intel Xeon).", "r²SCAN optical spectrum in VASP, 4 runs (100 atoms): 496 to 924 s each on 16 vCPUs (AMD EPYC).", "r²SCAN+rVV10 elastic constants in VASP, with no result: 928 s on 16 vCPUs (Intel Xeon)."]}